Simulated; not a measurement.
{"formula": "Ra2CdPoO6", "space_group": "Fm-3m", "property": "effective masses", "method": {"name": "r²SCAN without spin–orbit coupling or phonons, as the bare bands' conductivity masses, averaged over each edge's carriers at 300 K", "program": "The DFT code and BoltzTraP2 26.3.1"}, "notes": ["The distance to the next band is the least at one k-point, among the states within 0.1 eV of the edge.", "The remaining notes are on the crystal's structure and ground state.", "Nearly all the compounds of Po and Ra from which the hull is built are copies of like elements' compounds, so a missing competing phase is likelier than usual.", "Without spin–orbit coupling, the gap in r²SCAN of a compound of Pb, Bi or Po can be far wider than the real one, as it is in PbTe and Bi₂Te₃."], "caution": "Some of these results are doubtful; see the notes after them.", "values": {"electron_mass_mₑ": 0.15, "electron_density_of_states_mass_mₑ": 0.14, "effective_density_of_conduction_states_at_300_K_per_cm3": 1.2e+18, "conduction_bottom_at": "Γ", "distance_to_the_next_conduction_band_eV": "over 5", "hole_mass_mₑ": 1.7, "hole_density_of_states_mass_mₑ": 13, "effective_density_of_valence_states_at_300_K_per_cm3": 1.1e+21, "valence_top_at": "Γ", "distance_to_the_next_valence_band_eV": 0.0}, "structure": {"cell": {"a": 8.636}, "sites": [["Ra", "8c", 0.25, 0.25, 0.25], ["Cd", "4a", 0, 0, 0], ["Po", "4b", 0.5, 0.5, 0.5], ["O", "24e", 0.2625, 0, 0]], "relaxed_in": "r²SCAN", "starting_structure": "a guess, made by putting other elements into another crystal's structure, with its cell estimated from like compounds, by learned potentials and a fit to DFT's volumes"}, "ground_state": {"method": "r²SCAN", "program": "dft", "energy_above_hull_meV_per_atom": 0, "magnetic_order": "none"}, "notes_on_the_results": {"notes": ["Electrons, whose edge lies at Γ: 0.15 mₑ in all directions. Their density-of-states mass, with all bands and valleys, is 0.14 mₑ. At the edge's own wavevector, the next band lies 5.73 eV higher. Among the states within 0.1 eV of the edge, that vertical distance falls to about 5.63 eV.", "Two bands meet at the valence top, to within 5 meV.", "The gap of these bands, 0.14 eV, is well under HSE06's with spin–orbit coupling, 0.79, so a light band's mass is probably too light."], "on_the_method": {"known_error": "These bands' gap is far from HSE06's, which our tests don't cover, and a light band's mass can then be off by a factor of two or more."}}, "run_times": {"this_property": ["r²SCAN single point with band energies, 4 runs (10 atoms, 5×5×5 k-mesh): from 5 s (bands at 1 k-point) to 21 s (bands at 104 k-points) on 4 vCPUs, summing to 52 s.", "r²SCAN single point with band energies, 3 runs (10 atoms, 5×5×5 k-mesh): from 9 s (bands at 248 k-points) to 20 s (bands at 320 k-points) on 16 vCPUs, summing to 47 s.", "BoltzTraP2, band interpolation and Boltzmann transport (10 atoms, 9 bands, 455 irreducible k-points): 20 s on 4 vCPUs (AMD EPYC).", "Together these used 17 vCPU-minutes."]}}